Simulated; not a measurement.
{"formula": "CsRbRuO4", "space_group": "P2_1/m", "property": "effective masses", "method": {"name": "r²SCAN without spin–orbit coupling or phonons, as the bare bands' conductivity masses, averaged over each edge's carriers at 300 K", "program": "The DFT code and BoltzTraP2 26.3.1"}, "notes": ["A carrier's mass is the harmonic mean over directions.", "The distance to the next band is the least at one k-point, among the states within 0.1 eV of the edge.", "The moments are held in their order, which a real crystal may have lost at 300 K. Another order, even of nearly the same energy, can halve or double a heavy mass.", "Values are capped at 50 mₑ. A heavier mass is only rough, and the interpolation's noise can make it far too light.", "The remaining notes are on the crystal's structure and ground state.", "r²SCAN can choose the wrong magnetic order, or give one to a crystal that really has none."], "caution": "Some of these results are doubtful; see the notes after them.", "structure": {"cell": {"a": 5.786, "b": 6.291, "c": 8.424, "beta": 106.17}, "sites": [["Cs", "2e", 0.1581, 0.25, 0.1243], ["Rb", "2e", 0.792, 0.25, 0.4852], ["Ru", "2e", 0.4006, 0.25, 0.7448], ["O", "2e", 0.3086, 0.25, 0.5219], ["O", "2e", 0.7188, 0.25, 0.8047], ["O", "4f", 0.276, 0.0172, 0.8038]], "relaxed_in": "r²SCAN", "starting_structure": "a calculated one from the Alexandria database"}, "values": {"electron_mass_mₑ": 35, "electron_masses_by_direction_mₑ": {"at 4° from a": 15, "at 4° from the normal to the ab plane": "over 50", "along b": "over 50"}, "electron_density_of_states_mass_mₑ": 16, "effective_density_of_conduction_states_at_300_K_per_cm3": 1.6e+21, "distance_to_the_next_conduction_band_of_its_spin_eV": 0.01, "hole_mass_mₑ": "over 50", "hole_masses_by_direction_mₑ": {"at 16° from a": 33, "at 16° from the normal to the ab plane": "over 50", "along b": "over 50"}, "hole_density_of_states_mass_mₑ": 23, "effective_density_of_valence_states_at_300_K_per_cm3": 2.8e+21, "distance_to_the_next_valence_band_of_its_spin_eV": 0.0}, "ground_state": {"method": "r²SCAN", "program": "dft", "energy_above_hull_meV_per_atom": 19, "magnetic_order": "antiferromagnetic"}, "notes_on_the_results": {"notes": ["Electrons: 14.9 mₑ at 4° from a, 71 at 4° from the normal to the ab plane and 300 along b, with a harmonic mean of 35.4. Their density-of-states mass, with all bands and valleys, is 16.1 mₑ. At the edge's own wavevector, the next band of its spin lies 0.05 eV higher. Among the states within 0.1 eV of the edge, that vertical distance falls to about 0.01 eV.", "Holes: 33.1 mₑ at 16° from a, 65 at 16° from the normal to the ab plane and 2000 along b, with a harmonic mean of 65. Their density-of-states mass, with all bands and valleys, is 23.2 mₑ. At the edge's own wavevector, the next band of its spin lies 0.01 eV lower. Among the states within 0.1 eV of the edge, that vertical distance falls to zero.", "The gap of these bands, 1.38 eV, is well under HSE06's, 2.71, so their edges may be other states than the real ones, or have other shapes.", "The magnetic cell is twice as large as the crystal's primitive cell. That folds the bands, so the next band can be the same one, brought from another wavevector.", "A check of the slopes at some points suggests that the interpolation makes the holes about 8% too heavy.", "The remaining notes are on the crystal's structure and ground state.", "Without a U, the gap in r²SCAN of a compound with moments on an open d shell can be several times too narrow.", "The ground state leaves out spin–orbit coupling, which is strong on Ru, and can change or remove the moments, and with them the order and any gap."], "on_the_method": {"known_error": "We have no test on magnets or on bands as narrow as its electrons' and holes', whose masses depend strongly on the functional, and whose real carriers often hop as small polarons."}}, "run_times": {"this_property": ["r²SCAN single point with band energies, 5 runs (28 atoms, 80 k-points, spin-polarised): from 82 s (bands at 55 k-points) to 6.1 min (bands at 320 k-points) on 16 vCPUs (Intel Xeon), summing to 14 min.", "BoltzTraP2, band interpolation and Boltzmann transport (28 atoms, 16 bands, 107 irreducible k-points): 3 s on 4 vCPUs (AMD EPYC).", "Together these used 3.9 vCPU-hours."]}}